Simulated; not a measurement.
{"series": "Adatoms on Ti(0001) under 1.5% of biaxial compression", "what_changes": "the adatom", "about": "These values are gathered from the members' own records, and the series may have further members that aren't given here. A pair of members is compared in the methods that have both. The methods disagree on it if two put it in opposite orders, each by more than any stated margin, and it's otherwise too close to tell if one is within that margin. Signs are counted likewise. A percentage is null where the mean size is within the margin. Agreement between methods doesn't show that they're right.", "quantities": [{"quantity": "barrier for hopping, in the easiest direction, in eV", "methods_and_checks": ["Plane-wave PAW in the DFT code. Sites and paths were searched on a learned potential that was corrected to each member's first method, and were converged in every semilocal one, while any hybrid's values are single points. A barrier for hopping is the highest saddle on the lowest route that was found from the adatom's lowest site to a copy of it, less that site's energy. On flat faces, mostly of metals, r²SCAN+rVV10's barriers have a median error of 26% against 87 measurements, which misses our mark of 20%. No strained, capped, alloyed or partly covered metal was among them."], "members": [{"member": "Al", "note": "Its own record lists a doubt.", "PBEsol": 0.03, "r²SCAN+rVV10": 0.086, "RPBE": 0.057}, {"member": "Ti", "note": "Its own record lists a doubt.", "PBEsol": 0.096, "r²SCAN+rVV10": 0.251, "RPBE": 0.1}, {"member": "Mn", "note": "Its own record lists a doubt, and the adatom is only metastable on the surface.", "PBEsol": 0.125, "RPBE": 0.014}, {"member": "Co", "note": "Its own record lists a doubt.", "PBEsol": 0.279, "r²SCAN+rVV10": 0.081, "RPBE": 0.222}, {"member": "Ni", "note": "Its own record lists a doubt.", "PBEsol": 0.192, "r²SCAN+rVV10": 0.11, "RPBE": 0.158}, {"member": "Cu", "note": "Its own record lists a doubt.", "PBEsol": 0.029, "RPBE": 0.02}, {"member": "Mo", "note": "Its own record lists a doubt.", "PBEsol": 0.231, "r²SCAN+rVV10": 0.033, "RPBE": 0.134}, {"member": "Ru", "note": "Its own record lists a doubt.", "PBEsol": 0.335, "r²SCAN+rVV10": 0.223, "RPBE": 0.267}, {"member": "Ag", "note": "Its own record lists a doubt.", "PBEsol": 0.037, "r²SCAN+rVV10": 0.026, "RPBE": 0.022}, {"member": "Ta", "note": "Its own record lists a doubt.", "PBEsol": 0.064, "r²SCAN+rVV10": 0.022}, {"member": "W", "note": "Its own record lists a doubt.", "PBEsol": 0.202, "r²SCAN+rVV10": 0.056, "RPBE": 0.141}, {"member": "Ir", "note": "Its own record lists a doubt.", "PBEsol": 0.34, "r²SCAN+rVV10": 0.289, "RPBE": 0.291}, {"member": "Pt", "note": "Its own record lists a doubt.", "PBEsol": 0.274, "r²SCAN+rVV10": 0.188, "RPBE": 0.236}, {"member": "Au", "note": "Its own record lists a doubt.", "PBEsol": 0.1, "r²SCAN+rVV10": 0.075, "RPBE": 0.084}], "agreement": {"margin": 0.02, "all methods": {"on_each_member's_sign": {"agree": 12, "disagree": 0, "too_close_to_tell": 2}, "on_each_pair's_order": {"agree": 57, "disagree": 16, "too_close_to_tell": 16}}, "RPBE against PBEsol": {"on_each_member's_sign": {"agree": 11, "disagree": 0, "too_close_to_tell": 2}, "on_each_pair's_order": {"agree": 64, "disagree": 4, "too_close_to_tell": 10}, "mean_difference": -0.0403, "mean_absolute_difference_as_percent_of_the_mean_size": 25.8, "mean_absolute_difference_in_changes_between_members_as_percent_of_their_mean_size": 34.5}, "r²SCAN+rVV10 against PBEsol": {"on_each_member's_sign": {"agree": 12, "disagree": 0}, "on_each_pair's_order": {"agree": 41, "disagree": 13, "too_close_to_tell": 12}, "mean_difference": -0.0617, "mean_absolute_difference_as_percent_of_the_mean_size": 53.3, "mean_absolute_difference_in_changes_between_members_as_percent_of_their_mean_size": 86.7}}}, {"quantity": "adsorption energy, in eV", "methods_and_checks": ["Plane-wave PAW in the DFT code. Sites and paths were searched on a learned potential that was corrected to each member's first method, and were converged in every semilocal one, while any hybrid's values are single points. An adsorption energy is from the clean slab and the free atom, and is negative where the atom binds. Against 26 measured adsorption energies of metal atoms, nearly all on metals, r²SCAN+rVV10's median error is 26% (0.53 eV; always guessing the measured median gives 15%), and it binds too strongly in 21. That misses our mark of 10%."], "members": [{"member": "Al", "note": "Its own record lists a doubt.", "PBEsol": -3.991, "r²SCAN+rVV10": -3.814, "RPBE": -3.293}, {"member": "Ti", "note": "Its own record lists a doubt.", "PBEsol": -5.19, "r²SCAN+rVV10": -4.314, "RPBE": -4.199}, {"member": "Mn", "note": "Its own record lists a doubt, and the adatom is only metastable on the surface.", "PBEsol": -3.755, "r²SCAN+rVV10": -3.206, "RPBE": -2.833}, {"member": "Co", "note": "Its own record lists a doubt.", "PBEsol": -5.811, "r²SCAN+rVV10": -4.188, "RPBE": -4.351}, {"member": "Ni", "note": "Its own record lists a doubt.", "PBEsol": -5.637, "r²SCAN+rVV10": -4.507, "RPBE": -4.409}, {"member": "Cu", "note": "Its own record lists a doubt.", "PBEsol": -3.923, "r²SCAN+rVV10": -3.643, "RPBE": -3.066}, {"member": "Mo", "note": "Its own record lists a doubt.", "PBEsol": -5.677, "r²SCAN+rVV10": -4.146, "RPBE": -4.229}, {"member": "Ru", "note": "Its own record lists a doubt.", "PBEsol": -8.012, "r²SCAN+rVV10": -6.543, "RPBE": -6.39}, {"member": "Ag", "note": "Its own record lists a doubt.", "PBEsol": -3.316, "r²SCAN+rVV10": -3.04, "RPBE": -2.424}, {"member": "Ta", "note": "Its own record lists a doubt.", "PBEsol": -6.972, "r²SCAN+rVV10": -6.124, "RPBE": -5.606}, {"member": "W", "note": "Its own record lists a doubt.", "PBEsol": -6.915, "r²SCAN+rVV10": -5.569, "RPBE": -5.441}, {"member": "Ir", "note": "Its own record lists a doubt.", "PBEsol": -9.276, "r²SCAN+rVV10": -8.111, "RPBE": -7.674}, {"member": "Pt", "note": "Its own record lists a doubt.", "PBEsol": -7.925, "r²SCAN+rVV10": -7.201, "RPBE": -6.577}, {"member": "Au", "note": "Its own record lists a doubt.", "PBEsol": -4.708, "r²SCAN+rVV10": -4.431, "RPBE": -3.645}], "agreement": {"margin": 0.02, "all methods": {"on_each_member's_sign": {"agree": 14, "disagree": 0}, "on_each_pair's_order": {"agree": 83, "disagree": 8}}, "r²SCAN+rVV10 against PBEsol": {"on_each_member's_sign": {"agree": 14, "disagree": 0}, "on_each_pair's_order": {"agree": 83, "disagree": 8}, "mean_difference": 0.877, "mean_absolute_difference_as_percent_of_the_mean_size": 15.1, "mean_absolute_difference_in_changes_between_members_as_percent_of_their_mean_size": 28.4}, "RPBE against PBEsol": {"on_each_member's_sign": {"agree": 14, "disagree": 0}, "on_each_pair's_order": {"agree": 88, "disagree": 3}, "mean_difference": 1.21, "mean_absolute_difference_as_percent_of_the_mean_size": 20.9, "mean_absolute_difference_in_changes_between_members_as_percent_of_their_mean_size": 16.8}}}]}